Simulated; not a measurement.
{"film": "amorphous In₂O₃", "defect": "one added H", "method": "Plane-wave PAW DFT in VASP 6.6.1, with the potentials In_d, Ga_d_GW, Zn, O and H, at 450 eV, in a periodic amorphous cell of about 72 metal atoms, made self-consistent at the one k-point (¼, ¼, ¼). Each run begins with a rough one in PBEsol, which in a charged cell gives a BRMIX warning, as it starts from neutral atoms. Every run is a single point at a structure that r²SCAN relaxed in our DFT code, in a cell that a learned potential had quenched. A defect's structure is a minimum from a search about one site. It needn't be the lowest there, nor its charge the stable one. The cell has one defect for about 100 O, and a uniform background cancels any charge. Its O are matched to the perfect film's by the least movement, which also names any vacant site, and a distance from the defect is from the nearest of that site and its H. r²SCAN and LAK are meta-GGAs, and HSE06 is a screened hybrid. A quadrupole coupling, as NMR sees it, is C_Q = eQV_zz/h, where V_zz is the largest principal value in size of the electric field gradient at the nucleus, with the atoms at rest and no spin. η is that tensor's asymmetry, from 0 to 1, and near 1 the sign of C_Q means little. Q is 2.85783 for ²H, −25.58 for ¹⁷O, 772 for ¹¹⁵In, 107 for ⁷¹Ga and 122 for ⁶⁷Zn, in mb (Pyykkö, Mol. Phys. 116, 1328, 2018), the last good to 8%. The cores are frozen, so their polarisation is left out. The atoms described are any H, any hydroxyl's O, the nearest metal to any H on metal and, where electrons are trapped, the nearby metal or pair of metals whose spheres gain most s electrons in r²SCAN. Beside an H, those must also match the metals that hold the electrons in our DFT code. If that leaves no O or no metal, the most changed one is added, which is that within 4 Å whose 1s level the defect moves most, up or down. In, Ga and Zn count as bonded to O within 2.65, 2.35 and 2.5 Å, and to H within 2.45, 2.2 and 2.25, and H to O within 1.3.", "film's_making": "The film is modelled by 7 cubic, periodic and stoichiometric cells of 180 atoms, with no surface and no hydrogen of their own. A learned potential cooled each from a melt, at 30 K/ps from 1,900 to 700 K, at no pressure. Most compositions were cooled more slowly, but those like this one then tend to crystallise. 5 more of this film's cells were dropped for beginning to crystallise. r²SCAN relaxed the cells to zero pressure, though a cube keeps a shear stress of about 1 GPa, and aged them: it put a vacancy (neutral, and +2) or a proton at each O, or a hydride beside each metal atom, relaxed, undid that and relaxed again, and kept any form that was over 0.04 eV lower with no O–O or metal–metal bond. A wider search can still find lower ones. A sputtered or ALD film isn't made so, and its structure may differ.", "known_errors": "Against PySCF's r²SCAN with all electrons in 11 small molecules, the gradients at In, Ga and Zn were on average 10 to 12% too small with the usual potentials, and 2 to 4% with semicore ones, which free the next s and p shells. With either they were about 4% too small at O, and 3% too large at H. In four cells of amorphous InGaZnO₄, semicore potentials raised In's by 10%, Ga's by 9% and Zn's by 4%. No value here is corrected for that. In five defects' cells with the usual potentials, a cutoff of 600 eV or four k-points moved an element's in r²SCAN by under 1% on average. No larger cell was tried, and no second code has repeated a film.", "lab_check": "Against seven measured couplings of Zn, Ga and O in crystalline oxides and hydroxides, r²SCAN's median miss was 20%, which misses our bar of 15%, LAK's 20% and HSE06's 18%. r²SCAN's were 20 to 26% too small at three Ga, 43% at the one Zn, and up to 17% too large at three O. With semicore potentials, which we tried afterwards, its median miss was 18%. We found none at In or H, or in a film.", "series": "Quadrupole couplings: added H atoms in amorphous In₂O₃", "cell": {"name": "cell 6, site 162, from a search of the whole cell", "atoms_with_no_defect": "In72 O108", "side_Å": 13.45, "film's_density_g/cm³": 6.77}, "charge": "−1", "hydrogen_is": "a hydroxyl", "atoms_within_4_Å_of_the_defect_or_described_below,_by_their_numbers_in_this_cell,_xyz_in_Å": "H 180: 0.00 0.00 0.00; O 151: 0.05 0.98 0.11; O 129: -0.45 -1.62 -0.48; In 7: -1.53 -0.25 -1.76; In 65: -1.46 -1.60 1.41; In 53: 2.01 1.16 1.30; O 120: 2.56 -0.70 0.54; O 103: -2.74 -0.28 -0.01; O 105: -1.65 0.25 2.41; In 18: -1.01 2.30 1.52; In 64: 1.45 -2.59 0.21; O 132: 2.40 1.81 -0.63; In 44: 0.47 2.70 -1.47; O 174: -0.73 1.45 -2.67; O 144: 0.34 -2.57 2.07; In 33: 2.96 -0.04 -1.63; O 162: 0.71 1.92 2.75; O 78: 2.06 -2.21 -1.78; O 124: 0.07 3.76 0.34; O 97: -0.87 -1.25 -3.55; O 123: 1.89 0.16 -3.39; In 68: -3.20 2.94 -0.43", "about_this_form": ["Unlike most, this form came from a search of the whole cell, and its H lies within 3.5 Å of the site.", "Its H is bonded as at charge +1, and metals nearby trap the two further electrons. Except in Ga-rich films with no In, such forms nearly always lie over their site's form at +1 in HSE06, even with the Fermi level at the conduction edge.", "The film doesn't go back once this defect is undone, so its changes include a lasting rearrangement."], "nuclei": [{"nucleus": "²H of atom 180", "is": "a hydroxyl's H", "neighbours_(and_how_many_O_each_metal_has)": "nearest O at 0.988 and 1.75 Å; its O has In at 2.21 Å (5 O), In at 2.30 Å (5 O), In at 2.37 Å (6 O)", "C_Q_MHz": {"r²SCAN": 0.219, "LAK": 0.217, "HSE06": 0.22}, "η": {"r²SCAN": 0.07, "LAK": 0.08, "HSE06": 0.07}}, {"nucleus": "¹⁷O of atom 151", "is": "a hydroxyl's O", "neighbours_(and_how_many_O_each_metal_has)": "In at 2.21 Å (5 O), In at 2.30 Å (5 O), In at 2.37 Å (6 O); H at 0.988 Å", "from_the_defect_Å": 0.99, "in_the_perfect_film": "In at 2.16 Å (6 O), In at 2.18 Å (6 O), In at 2.26 Å (6 O), In at 2.36 Å (5 O)", "moved_from_there_Å": 0.23, "in_the_perfect_film_in_r²SCAN": {"C_Q_MHz": -2.75, "η": 0.63}, "C_Q_MHz": {"r²SCAN": -6.07, "LAK": -6.35, "HSE06": -6.09}, "η": {"r²SCAN": 0.4, "LAK": 0.38, "HSE06": 0.41}}, {"nucleus": "¹¹⁵In of atom 68", "is": "a metal with a share of the trapped electrons", "neighbours": "O at 2.05, 2.13 and 2.23 Å; nearest metal In at 3.00 Å", "from_the_defect_Å": 4.37, "in_the_perfect_film": "O at 2.03, 2.08, 2.15, 2.16 and 2.31 Å; nearest metal In at 3.15 Å", "moved_from_there_Å": 0.91, "s_electrons_gained_in_r²SCAN": 0.16, "in_the_perfect_film_in_r²SCAN": {"C_Q_MHz": -162, "η": 0.99}, "C_Q_MHz": {"r²SCAN": -286, "LAK": -300, "HSE06": -308}, "η": {"r²SCAN": 0.58, "LAK": 0.51, "HSE06": 0.55}}, {"nucleus": "¹¹⁵In of atom 18", "is": "a metal with a share of the trapped electrons", "neighbours": "O at 2.14, 2.17, 2.19, 2.21 and 2.32 Å; nearest metal In at 3.00 Å", "from_the_defect_Å": 2.94, "in_the_perfect_film": "O at 2.13, 2.16, 2.16, 2.19, 2.19 and 2.32 Å; nearest metal In at 3.10 Å", "moved_from_there_Å": 0.22, "s_electrons_gained_in_r²SCAN": 0.06, "in_the_perfect_film_in_r²SCAN": {"C_Q_MHz": 98, "η": 0.67}, "C_Q_MHz": {"r²SCAN": -137, "LAK": -153, "HSE06": -146}, "η": {"r²SCAN": 0.85, "LAK": 0.77, "HSE06": 0.84}}], "other_atoms_within_4_Å": {"columns": "the atom (and its neighbours), its distance from the defect in Å, C_Q in MHz in the perfect film in r²SCAN, the same here in r²SCAN, LAK and HSE06, and η here in r²SCAN", "rows": ["O 129 (In4) 1.75 -1.54 -2.20 -2.05 -2.36 0.21", "In 7 (5 O, was 6 O) 2.34 328 157 157 163 0.90", "In 65 (5 O, was 4 O) 2.59 -279 -175 -173 -188 0.63", "In 53 (5 O) 2.66 -302 -263 -259 -279 0.34", "O 120 (In4) 2.71 -2.43 -2.40 -2.24 -2.53 0.25", "O 103 (In4) 2.75 1.29 -2.04 -1.86 -2.16 0.57", "O 105 (In4) 2.93 5.08 4.66 4.37 4.85 0.76", "In 64 (6 O, was 5 O) 2.98 -177 -140 -138 -148 0.94", "O 132 (In4) 3.07 2.20 1.54 1.45 1.60 0.36", "In 44 (6 O) 3.11 173 154 153 163 0.24", "O 174 (In4) 3.13 2.17 3.17 2.96 3.32 0.18", "O 144 (In4, was In3) 3.31 4.91 2.87 -2.69 3.01 1.00", "In 33 (6 O) 3.38 211 148 146 157 0.84", "O 162 (In4) 3.42 -2.35 -2.28 -2.12 -2.39 0.87", "O 78 (In4) 3.51 1.70 1.31 -1.19 1.44 0.94", "O 124 (In4) 3.78 3.51 4.01 3.72 4.22 0.53", "O 97 (In4) 3.86 -1.64 -1.83 -1.70 -1.98 0.59", "O 123 (In3) 3.88 4.12 3.96 3.59 4.25 0.93"]}, "run_times": ["r²SCAN ground state, with core levels and field gradients, in VASP, 2 runs (180 to 181 atoms): 490 to 550 s each on 16 vCPUs (AMD EPYC, Intel Xeon).", "LAK ground state, with core levels and field gradients, in VASP (181 atoms): 926 s on 16 vCPUs (AMD EPYC).", "HSE06 ground state, with core levels and field gradients, in VASP (181 atoms): 3,449 s on 16 vCPUs (AMD EPYC)."]}